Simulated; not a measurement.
{"formula": "LaMg2Sb2", "space_group": "P-3m1", "property": "orbital make-up of the electronic states", "method": {"name": "r²SCAN+rVV10, with Löwdin's projections of the states", "program": "our DFT code", "known_error": "In our tests on 61 crystals, our DFT code and VASP agreed within 0.05 eV on a centre and 1 point on a share nine times in ten, but another choice of orbitals often changes a share by 10 to 60% of itself, and typically moves a centre by 0.1 eV, or by 0.3 for an early metal's d and 0.7 for a metal's p."}, "notes": ["Our DFT code projects the states on free atoms' orbitals, made orthogonal by Löwdin's method, and our own script averages over energy, so counts and shares are approximate.", "A shell's centre is the mean energy of the middle 80% of its filled states, over all its element's atoms, and its marks are the means around their 10% and 90% points. Its count includes its share of the bonds, so a formally empty shell has one too.", "Energies are from the Fermi level, and states are counted down to −12 eV, or −17 for La 5d, Sb 5s and Sb 5p. A shell may have gaps between its marks, so its centre is a mean and needn't be a level. Weight in a distant band can pull a mark far out, and the centre too.", "Densities of states are of both spins, and are converged to about 5%, except beside narrow peaks and in dips. Those at the Fermi level are averaged over about 0.1 eV, so beside a steep edge they take in its tail.", "The rest of the states lies in shells that aren't named, such as most elements' outer s, or in no orbital, as between the atoms. Most metals' empty p shells aren't projected on, so their neighbours' counts and shares take in part of that weight.", "The d shell of La is wide enough to take in part of the neighbours' states, so its weight in the filled states and at the Fermi level can be too high.", "The f shell of La is empty in the free atom, so its count is mixed in from other states, and its weight in the filled states and at the Fermi level depends much on the projection.", "These states are calculated without spin–orbit coupling, which would split Sb 5p."], "values": {"filled_shells": {"La 5d": {"electrons_per_atom": 2.3, "centre_eV": -2.74, "lower_mark_eV": null, "upper_mark_eV": -0.2}, "La 4f": {"electrons_per_atom": 0.2, "centre_eV": -2.17, "lower_mark_eV": -4.8, "upper_mark_eV": -0.1}, "Sb 5s": {"electrons_per_atom": 1.6, "centre_eV": -10.28, "lower_mark_eV": -10.8, "upper_mark_eV": -8.8}, "Sb 5p": {"electrons_per_atom": 4.5, "centre_eV": -3.42, "lower_mark_eV": -5.0, "upper_mark_eV": -2.3}}, "states_at_the_fermi_level_per_eV_per_atom": 0.4, "mean_states_per_eV_per_atom_in_ranges_from_the_fermi_level": {"−1.5 to 0 eV": 0.13, "−0.3 to 0 eV": 0.34, "0 to 0.3 eV": 0.52, "0 to 1.5 eV": 1.94}, "shares_at_the_fermi_level_percent": {"La 5d": 63, "Sb 5p": 10, "La 4f": 9, "Sb 5s": 1, "the rest": 18}, "states_at_the_fermi_level_per_eV_per_atom_of_its_element": {"La 5d": 1.27, "La 4f": 0.18, "Sb 5s": 0.011, "Sb 5p": 0.097}}, "structure": {"cell": {"a": 4.672, "c": 7.61}, "sites": [["La", "1a", 0, 0, 0], ["Mg", "2d", "1/3", "2/3", 0.3644], ["Sb", "2d", "1/3", "2/3", 0.7455]], "relaxed_in": "r²SCAN+rVV10", "starting_structure": "a calculated one from the Alexandria database"}, "ground_state": {"method": "r²SCAN+rVV10", "program": "our DFT code", "energy_above_hull_meV_per_atom": 0, "magnetic_order": "none"}, "notes_on_the_results": {"notes": ["Part of La 5d lies far down, among the s bands, which pull its lower mark down to −7.7 eV, so that isn't given as a value.", "Within 1.5 eV of the Fermi level the density of states, per eV and atom and averaged over about 0.1 eV, is highest (5.79) at +1.25 eV. Unaveraged, it is under 0.002, as in a gap or a very light band, from about −1.54 to −0.74 eV."]}, "run_times": {"this_property": ["Our DFT code, r²SCAN+rVV10 single point with density of states (5 atoms, 405 k-points, 2,304-point k-mesh for the density of states): 11 s on 16 vCPUs (AMD EPYC)."]}}